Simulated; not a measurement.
{"formula": "NaMgH3", "space_group": "Pnma", "property": "Seebeck coefficient against doping and temperature", "of": {"carriers": "holes"}, "method": {"name": "Boltzmann equation at a constant relaxation time, on r²SCAN's bands with spin–orbit coupling", "program": "The DFT code and BoltzTraP2 26.3.1", "known_error": "In our only tests with gaps over 1 eV in r²SCAN, on three oxides and TiCoSb, whose gaps reach 2.2 eV, it fell short of all 14 measured coefficients, typically by a third."}, "notes": ["BoltzTraP2 interpolated the bands from 154 k-points that symmetry leaves distinct, and misses further points near the edges by about 1 meV.", "Each mass is that of one parabolic band with as many holes and the same conductivity or Seebeck coefficient.", "The values without an axis are for grains of all orientations side by side.", "While one sign of carrier conducts, the coefficient depends on how the relaxation time changes with energy, and not on its length. The second set of values has scattering in proportion to the density of states, which in doped crystals missed measurements by more, nearly always falling short, and sometimes had the wrong sign.", "Doping only moves the Fermi level in the static crystal's bands, which is crude at 10²¹ per cm³. Phonon drag and polarons are left out, and whether the crystal can be so doped or so heated isn't calculated.", "The remaining notes are on the crystal's structure and ground state.", "The gap in r²SCAN is typically 20 to 30% too narrow, by our tests."], "structure": {"cell": {"a": 5.415, "b": 7.604, "c": 5.333}, "sites": [["Na", "4c", 0.0317, 0.25, 0.5061], ["Mg", "4a", 0, 0, 0], ["H", "4c", -0.0245, 0.25, 0.08], ["H", "8d", 0.2075, 0.5418, 0.2938]], "relaxed_in": "r²SCAN", "starting_structure": "a measured one from the Crystallography Open Database"}, "values": {"net_doping_per_cm3": [1e+18, 1e+19, 1e+20, 1e+21], "seebeck_coefficient_microvolt_per_K": {"300 K": [535, 338, 157, 83], "600 K": [656, 459, 271, 142], "900 K": [740, 542, 349, 182]}, "seebeck_coefficient_with_scattering_by_density_of_states_microvolt_per_K": {"300 K": [485, 290, 115, -9], "600 K": [571, 374, 182, 39], "900 K": [632, 435, 240, 81]}, "seebeck_coefficient_by_axis_microvolt_per_K": {"a": {"300 K": [537, 340, 158, 77], "600 K": [653, 456, 267, 134], "900 K": [732, 534, 340, 172]}, "b": {"300 K": [530, 334, 153, 102], "600 K": [669, 472, 288, 169], "900 K": [767, 570, 377, 209]}, "c": {"300 K": [536, 340, 157, 76], "600 K": [651, 453, 265, 131], "900 K": [728, 530, 337, 169]}}, "conductivity_over_relaxation_time_1e18_per_ohm_m_s": {"300 K": [0.021, 0.21, 2.1, 19], "600 K": [0.021, 0.21, 2.0, 19], "900 K": [0.019, 0.19, 1.9, 18]}, "conductivity_over_relaxation_time_by_axis_1e18_per_ohm_m_s": {"a": {"300 K": [0.025, 0.25, 2.5, 22], "600 K": [0.024, 0.24, 2.4, 21], "900 K": [0.022, 0.22, 2.2, 20]}, "b": {"300 K": [0.015, 0.15, 1.5, 14], "600 K": [0.015, 0.15, 1.4, 15], "900 K": [0.015, 0.15, 1.5, 15]}, "c": {"300 K": [0.024, 0.24, 2.4, 21], "600 K": [0.023, 0.23, 2.3, 20], "900 K": [0.021, 0.21, 2.0, 18]}}, "fermi_level_below_the_valence_band_top_eV": {"300 K": [-0.1, -0.03, 0.05, 0.21], "600 K": [-0.25, -0.13, 0.0, 0.18], "900 K": [-0.44, -0.26, -0.08, 0.14]}, "conductivity_mass_in_electron_masses": {"300 K": [1.3, 1.3, 1.3, 1.5], "600 K": [1.4, 1.4, 1.4, 1.5], "900 K": [1.5, 1.5, 1.5, 1.6]}, "seebeck_mass_in_electron_masses": {"300 K": [1.4, 1.4, 1.4, 2.9], "600 K": [1.8, 1.8, 1.9, 2.8], "900 K": [2.2, 2.3, 2.3, 2.7]}, "highest_power_factor_over_relaxation_time_1e10_W_per_m_K2_s": {"300 K": 13, "600 K": 38, "900 K": 59}, "doping_at_that_power_factor_per_cm3": {"300 K": 1e+21, "600 K": 1e+21, "900 K": 1e+21}, "seebeck_coefficient_at_that_power_factor_microvolt_per_K": {"300 K": 83, "600 K": 142, "900 K": 182}, "with_a_coefficient_of_at_least_100_microvolt_per_K": {"highest_power_factor_over_relaxation_time_1e10_W_per_m_K2_s": {"300 K": 5.7}, "doping_at_that_power_factor_per_cm3": {"300 K": 3e+20}, "seebeck_coefficient_at_that_power_factor_microvolt_per_K": {"300 K": 101}}, "gap_of_these_bands_eV": 4.14}, "ground_state": {"method": "r²SCAN", "program": "dft", "energy_above_hull_meV_per_atom": 0, "magnetic_order": "none"}, "notes_on_the_results": {"notes": ["The bands have a gap of 4.14 eV, against a gap of 4.14 eV without spin–orbit coupling.", "Within 0.3 eV of their top, the valence bands have maxima at Γ (one valley) and at the zone-boundary point k = (0.5, 0, 0.5) (one valley, shared by 2 bands, 0.20 eV lower). Here k is in the reciprocal axes of the conventional cell. Valleys with a barrier of under 15 meV between them count as one.", "The highest power factor is sought among the dopings of 10¹⁷ to 10²¹ per cm³ that give the coefficient the carriers' own sign, and leave the Fermi level within 0.5 eV of the gap. At 300, 600 and 900 K it is still rising at one of those limits. At 300 K its coefficient is under 100 μV/K in size, so the carriers' own conduction of heat would leave a poor thermoelectric."]}, "run_times": {"this_property": ["r²SCAN+SOC single point with band energies, 3 runs (20 atoms, 36 k-points): from 8 s (bands at 29 k-points) to 19 s (bands at 100 k-points) on 16 vCPUs (AMD EPYC), summing to 39 s.", "BoltzTraP2, band interpolation and Boltzmann transport (20 atoms, 8 bands, 154 irreducible k-points): 6 s on 4 vCPUs (AMD EPYC).", "BoltzTraP2, band interpolation and search for valleys (20 atoms, 8 bands, 154 irreducible k-points): 3 s on 4 vCPUs (AMD EPYC).", "Together these used 11 vCPU-minutes."]}}